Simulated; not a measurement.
{"material": "amorphous SiO₂/largely crystalline HfO₂ with an oxide layer of 50% Ce and 50% Gd, at 10.9×10¹⁴ cations/cm²", "family": "thinner and thicker dipole layers between amorphous silica and largely crystalline hafnia", "design": {"dopant": "Ce", "codopant": "Gd", "share": 50, "cations": 12}, "added_cations_1e14_per_cm2": {"Ce": 5.44, "Gd": 5.44}, "method": "Learned potentials made this structure. NEP89 quenched the two films, and PET-MAD relaxed them, and then, with every mass set to 25 u, melted the middle of the stack at 5000 K, held it at 3200 K for 4.5 ps, cooled it to 1400 K in 9 ps and then to 100 K, and relaxed it. r²SCAN in VASP at 420 eV (PAW, Γ point, dipole correction) then relaxed it for up to 12 steps, towards 0.12 eV/Å. Atoms tagged 0 stayed where the potentials put them, and those tagged 2 moved as one body. A threshold shift is the vacuum step of a blank, which is the same stack with a layer of HfO₂, less this stack's. The learned potential is poor for open 4f shells, so it melted Y in place of Gd, and only the DFT relaxation tells the two apart. There Gd is trivalent, with its 4f electrons held in the core, so their levels are left out of the gap. Our DFT code has no PAW file of Eu, Gd or Yb with 4f in the core, so VASP calculated these cells. The undoped ones are our DFT code's. The blank's layer has as many cations as this one. What HSE06 adds to the blank is taken from a blank with eight. No cell was tested for whether bonds still join the silica to the hafnia.", "check_against_measurements": "At this dose the method failed its check. With La, Al and Y, mean shifts from the blank were 0.37 V off, where predicting no shift gives 0.29, though the three came out in the measured order. From the stack with no layer, which wasn't the check's zero, they were 0.20 V off. The measured values were interpolated or scaled from other doses, and the other elements and quantities are unchecked at this one. No measured shift was compared for Ce. Measured with Gd alone, in other stacks: about −0.35 V from a cap of unknown dose, though +0.11 V without the gate's silicon overlayer (Caraveo-Frescas et al., Applied Physics Letters, 2012).", "limits": "There is no silicon channel, gate metal or fixed charge, and the layer was put at the interface by hand. The potentials have no explicit long-range electrostatics. PET-MAD's energies favour large dipoles more than r²SCAN's do, so it probably exaggerates differences between layers. The slab's free faces can set its gap. The melt's height is fixed by an assumed volume for each oxide, which the added thickness mostly repeats.", "note": "This is one small glass. Its step scatters from glass to glass by 0.6 to 1.2 V, depending on the layer, so only the mean of many is a prediction. A state's shares are of its weight inside VASP's PAW spheres, and another division would give other shares.", "zero_of_the_shifts": "The blank only adds HfO₂ to HfO₂, which should shift nothing, yet its vacuum step lies 0.41 ± 0.05 V from that of the stack with no layer, for an unknown cause. So the zero of these shifts is unsure by about that much, and those from the blank were mostly more negative than the measured ones.", "threshold_shift_of_all_cells_V": {"mean": -0.702, "standard_error": 0.07, "cells": 125, "mean_from_the_stack_with_no_layer": -0.285}, "r2SCAN": {"vacuum_step_hafnia_less_silica_eV": -0.799, "slab_gap_eV": 1.477, "highest_filled_state_shares": {"Si": 0.0, "O": 0.8, "Hf": 0.08, "Gd": 0.02, "Ce": 0.1}, "lowest_empty_state_shares": {"Si": 0.0, "O": 0.01, "Hf": 0.0, "Gd": 0.0, "Ce": 0.99}, "threshold_shift_V": -0.565, "largest_force_left_eV_per_angstrom": 0.717, "dopants": {"Ce": {"effective_coordination_number": 4.94, "oxygen_bond_angstrom": 2.222, "share_of_its_oxygens_on_Si": 0.25, "share_of_its_oxygens_on_Hf": 0.5}, "Gd": {"effective_coordination_number": 5.45, "oxygen_bond_angstrom": 2.279, "share_of_its_oxygens_on_Si": 0.32, "share_of_its_oxygens_on_Hf": 0.36}}, "Si_O_Si_bridges": 43, "oxygens_on_one_Si": 11, "O_O_bonds": 0}, "structure_from_the_learned_potentials": {"cell_angstrom": [10.5, 10.5, 31.0], "elements": "Si O O O O Si Si O O O Si O Si O O Si Si O Si Si O O O O O O O Si O O Si O O O O O O O Si O Si Si O O Si O Si O O O O Si O O O O Si O O O Si O O Si O O Si O O Si Si Si O O O O Hf O O Hf Hf O O O O O Hf O O O O O Hf O O O Hf O O O O O O Hf O O Hf Hf Hf O O O O O Hf O O Hf Hf Hf O O Hf O O Hf O O O O Hf Hf O O Hf O Hf O Hf Hf O Hf Hf O O O O Gd O O Ce O O O O Ce O O Gd Ce Gd O O O O Ce Gd O Ce O O O Ce O O Gd Gd", "tags": "111110100100100011010101010011010011110010011010100100100001111001011011112111211211121112121122212211112122121221111112222221212122112222122222111111111111111111111111111111111", "positions_angstrom": [[8.239, 2.081, 12.835], [2.522, 6.54, 12.059], [3.218, 8.78, 11.076], [0.718, 7.967, 11.206], [6.653, 5.059, 13.288], [1.683, 9.349, 5.959], [9.175, 6.856, 9.666], [3.358, 4.165, 8.555], [4.925, 0.256, 5.717], [8.315, 8.026, 10.379], [9.61, 0.079, 6.143], [5.833, 0.377, 8.183], [4.34, 2.46, 11.434], [0.012, 7.313, 8.835], [5.95, 8.423, 5.387], [5.747, 9.278, 8.453], [8.638, 1.604, 9.951], [0.93, 2.377, 12.911], [7.364, 8.308, 6.231], [6.024, 0.367, 12.568], [2.105, 6.207, 7.802], [2.049, 5.448, 20.105], [8.967, 1.576, 5.965], [8.75, 3.27, 13.819], [4.511, 8.769, 7.508], [5.895, 8.995, 10.016], [7.072, 8.589, 7.815], [4.584, 9.181, 5.914], [10.235, 1.553, 10.443], [9.997, 0.62, 15.943], [1.116, 0.447, 8.264], [4.843, 10.055, 13.234], [8.209, 4.13, 6.656], [3.106, 8.949, 5.236], [4.013, 5.053, 13.731], [2.936, 6.854, 16.326], [5.473, 1.288, 11.337], [3.7, 2.244, 12.955], [8.014, 2.541, 6.888], [8.266, 6.064, 8.556], [7.405, 9.316, 10.61], [0.682, 6.831, 7.431], [0.907, 7.991, 6.352], [6.414, 4.099, 18.015], [3.723, 7.212, 11.188], [1.533, 2.036, 8.249], [0.281, 1.256, 11.996], [8.243, 2.182, 8.459], [1.48, 5.329, 10.223], [2.145, 10.183, 7.271], [6.48, 2.259, 6.48], [1.642, 9.26, 10.956], [10.131, 0.107, 7.701], [10.202, 5.732, 6.775], [8.103, 0.082, 9.898], [7.892, 6.78, 6.062], [8.597, 5.654, 7.006], [3.987, 2.076, 7.289], [8.492, 9.428, 5.824], [9.659, 5.993, 10.96], [0.837, 6.29, 11.471], [5.062, 6.726, 11.971], [8.018, 2.44, 11.238], [5.31, 1.259, 6.921], [0.48, 10.253, 5.265], [3.453, 2.177, 10.067], [3.064, 2.584, 8.487], [1.375, 10.077, 9.602], [3.784, 6.524, 9.725], [2.675, 5.5, 9.122], [5.211, 5.192, 12.612], [4.866, 3.648, 17.659], [1.844, 8.111, 19.944], [8.618, 2.765, 19.781], [1.939, 9.274, 23.95], [0.175, 0.142, 22.14], [7.218, 9.387, 20.252], [7.195, 2.7, 21.86], [8.937, 9.274, 23.949], [3.725, 9.41, 20.316], [1.894, 6.752, 21.668], [3.689, 8.948, 25.763], [3.636, 7.892, 21.777], [3.629, 5.405, 22.142], [4.859, 3.717, 15.993], [1.934, 1.302, 23.749], [3.363, 3.316, 14.676], [0.177, 7.94, 21.956], [5.37, 2.965, 20.168], [5.438, 4.023, 23.949], [3.73, 4.603, 18.32], [8.939, 4.026, 23.952], [5.458, 6.882, 21.632], [5.51, 0.244, 20.066], [3.687, 1.255, 25.703], [0.187, 6.507, 25.714], [3.689, 10.387, 24.232], [8.67, 5.448, 19.843], [7.188, 6.506, 25.708], [1.939, 4.026, 23.947], [7.273, 7.901, 21.73], [7.22, 0.142, 22.016], [3.668, 2.68, 21.98], [5.439, 1.556, 21.642], [0.19, 3.696, 25.762], [3.521, 9.902, 18.383], [5.438, 7.802, 25.339], [0.187, 10.389, 24.233], [7.058, 4.133, 20.325], [7.186, 3.696, 25.764], [0.137, 5.418, 21.993], [0.187, 8.95, 25.762], [8.936, 1.302, 23.752], [2.24, 2.79, 19.915], [3.729, 4.172, 20.501], [4.381, 2.103, 17.898], [10.321, 7.969, 16.942], [8.886, 1.551, 21.6], [8.956, 6.67, 21.564], [8.937, 7.802, 25.339], [8.939, 6.554, 23.755], [3.689, 6.506, 25.711], [5.437, 2.551, 25.338], [5.435, 1.301, 23.752], [0.187, 1.256, 25.705], [1.947, 1.569, 21.642], [7.186, 8.947, 25.763], [0.286, 5.453, 18.045], [5.436, 6.549, 23.755], [4.302, 10.238, 15.833], [8.938, 2.551, 25.338], [1.937, 7.803, 25.343], [1.724, 8.648, 14.418], [7.268, 5.367, 22.062], [0.188, 5.141, 24.24], [5.439, 9.273, 23.947], [3.689, 5.14, 24.238], [7.188, 1.255, 25.71], [0.19, 9.342, 20.553], [7.188, 5.138, 24.237], [1.936, 6.554, 23.758], [1.938, 2.551, 25.335], [7.189, 10.389, 24.235], [3.688, 3.697, 25.762], [7.042, 1.652, 16.759], [1.273, 10.425, 12.076], [0.321, 2.113, 18.292], [2.359, 1.298, 18.115], [8.248, 5.687, 15.882], [0.419, 5.865, 13.024], [8.899, 1.206, 17.743], [9.149, 3.196, 16.573], [5.438, 8.25, 20.03], [5.422, 5.473, 20.256], [9.072, 0.145, 20.104], [7.321, 3.698, 15.805], [8.833, 7.901, 14.031], [1.789, 0.189, 20.133], [5.49, 0.18, 17.59], [0.149, 3.908, 19.72], [8.685, 5.986, 13.372], [4.906, 4.006, 11.484], [3.688, 0.147, 22.01], [2.321, 1.764, 15.601], [1.744, 4.334, 15.074], [3.081, 10.377, 14.328], [2.213, 6.392, 14.256], [7.383, 9.712, 18.232], [8.983, 6.687, 17.705], [7.128, 9.757, 12.124], [9.389, 0.881, 12.844], [9.109, 8.066, 19.898], [2.22, 6.578, 18.06], [6.871, 1.462, 13.491], [0.157, 2.62, 21.571], [0.208, 2.643, 15.02], [10.166, 9.11, 14.997]]}, "structure_after_r2SCAN": {"cell_angstrom": [10.5, 10.5, 31.0], "elements": "Si O O O O Si Si O O O Si O Si O O Si Si O Si Si O O O O O O O Si O O Si O O O O O O O Si O Si Si O O Si O Si O O O O Si O O O O Si O O O Si O O Si O O Si O O Si Si Si O O O O Hf O O Hf Hf O O O O O Hf O O O O O Hf O O O Hf O O O O O O Hf O O Hf Hf Hf O O O O O Hf O O Hf Hf Hf O O Hf O O Hf O O O O Hf Hf O O Hf O Hf O Hf Hf O Hf Hf O O O O Gd O O Ce O O O O Ce O O Gd Ce Gd O O O O Ce Gd O Ce O O O Ce O O Gd Gd", "tags": "111110100100100011010101010011010011110010011010100100100001111001011011112111211211121112121122212211112122121221111112222221212122112222122222111111111111111111111111111111111", "positions_angstrom": [[8.281, 2.134, 12.735], [2.423, 6.434, 12.042], [3.174, 8.729, 11.252], [0.666, 7.917, 11.192], [6.393, 4.693, 13.393], [1.683, 9.349, 5.959], [9.169, 6.852, 9.646], [3.358, 4.165, 8.555], [4.925, 0.256, 5.717], [8.337, 8.031, 10.354], [9.61, 0.079, 6.143], [5.833, 0.377, 8.183], [4.385, 2.242, 11.314], [0.012, 7.313, 8.835], [5.95, 8.423, 5.387], [5.747, 9.278, 8.453], [8.689, 1.616, 9.919], [1.07, 2.385, 12.948], [7.364, 8.308, 6.231], [6.121, 0.306, 12.603], [2.105, 6.207, 7.802], [1.714, 4.766, 19.753], [8.967, 1.576, 5.965], [8.759, 3.3, 13.733], [4.511, 8.769, 7.508], [5.928, 9.015, 10.026], [7.072, 8.589, 7.815], [4.584, 9.181, 5.914], [10.288, 1.613, 10.442], [9.722, 0.137, 15.805], [1.116, 0.447, 8.264], [5.064, 10.042, 13.478], [8.209, 4.13, 6.656], [3.106, 8.949, 5.236], [3.715, 4.691, 13.556], [2.911, 6.49, 16.257], [5.564, 1.115, 11.285], [3.641, 1.909, 12.722], [8.014, 2.541, 6.888], [8.266, 6.064, 8.556], [7.452, 9.328, 10.6], [0.682, 6.831, 7.431], [0.907, 7.991, 6.352], [6.005, 3.428, 17.639], [3.66, 7.123, 11.266], [1.533, 2.036, 8.249], [0.354, 1.319, 11.99], [8.243, 2.182, 8.459], [1.445, 5.281, 10.18], [2.145, 10.183, 7.271], [6.48, 2.259, 6.48], [1.593, 9.206, 10.947], [10.131, 0.107, 7.701], [10.202, 5.732, 6.775], [8.181, 0.086, 9.9], [7.892, 6.78, 6.062], [8.597, 5.654, 7.006], [3.987, 2.076, 7.289], [8.492, 9.428, 5.824], [9.614, 5.917, 10.892], [0.757, 6.215, 11.437], [4.959, 6.508, 12.048], [8.03, 2.484, 11.162], [5.31, 1.259, 6.921], [0.48, 10.253, 5.265], [3.502, 2.009, 9.965], [3.064, 2.584, 8.487], [1.384, 10.033, 9.589], [3.747, 6.549, 9.757], [2.675, 5.5, 9.122], [5.023, 4.922, 12.595], [4.459, 2.952, 17.292], [1.534, 7.432, 19.622], [8.281, 2.092, 19.426], [1.598, 8.574, 23.55], [-0.167, -0.556, 21.761], [6.874, 8.697, 19.919], [6.862, 2.013, 21.481], [8.597, 8.574, 23.549], [3.388, 8.711, 20.004], [1.56, 6.068, 21.304], [3.349, 8.248, 25.363], [3.3, 7.188, 21.434], [3.296, 4.71, 21.757], [4.431, 3.063, 15.632], [1.594, 0.601, 23.349], [2.863, 2.944, 14.31], [-0.161, 7.24, 21.581], [5.044, 2.295, 19.819], [5.098, 3.322, 23.549], [3.339, 3.9, 17.978], [8.598, 3.326, 23.552], [5.114, 6.181, 21.265], [5.231, -0.433, 19.698], [3.347, 0.555, 25.303], [-0.154, 5.807, 25.313], [3.349, 9.686, 23.832], [8.305, 4.803, 19.466], [6.848, 5.806, 25.308], [1.599, 3.325, 23.547], [6.944, 7.199, 21.34], [6.899, -0.546, 21.646], [3.332, 1.983, 21.601], [5.106, 0.885, 21.265], [-0.15, 2.996, 25.362], [3.163, 9.229, 18.132], [5.097, 7.101, 24.939], [-0.153, 9.688, 23.833], [6.713, 3.465, 19.964], [6.846, 2.996, 25.364], [-0.212, 4.72, 21.586], [-0.153, 8.249, 25.362], [8.595, 0.602, 23.352], [1.896, 2.095, 19.567], [3.386, 3.466, 20.14], [4.051, 1.405, 17.586], [10.322, 7.335, 16.721], [8.553, 0.869, 21.24], [8.621, 5.982, 21.199], [8.597, 7.102, 24.939], [8.599, 5.853, 23.355], [3.349, 5.805, 25.311], [5.097, 1.85, 24.938], [5.095, 0.601, 23.352], [-0.153, 0.555, 25.305], [1.599, 0.882, 21.251], [6.846, 8.247, 25.363], [-0.096, 4.832, 17.729], [5.095, 5.849, 23.355], [3.634, 9.692, 15.683], [8.598, 1.85, 24.938], [1.597, 7.103, 24.942], [1.586, 8.39, 14.134], [6.926, 4.677, 21.679], [-0.152, 4.44, 23.84], [5.099, 8.572, 23.546], [3.348, 4.439, 23.837], [6.848, 0.554, 25.309], [-0.136, 8.665, 20.199], [6.848, 4.438, 23.837], [1.596, 5.853, 23.358], [1.598, 1.85, 24.934], [6.849, 9.688, 23.835], [3.347, 2.996, 25.362], [6.655, 0.969, 16.455], [1.233, 10.409, 12.036], [0.041, 1.782, 17.726], [2.003, 0.628, 17.634], [7.924, 5.231, 15.745], [0.287, 5.754, 12.959], [8.449, 0.663, 17.491], [8.578, 2.694, 16.411], [5.093, 7.581, 19.707], [5.078, 4.793, 19.881], [8.744, -0.52, 19.729], [6.851, 3.236, 15.502], [8.491, 7.511, 14.16], [1.382, -0.47, 19.736], [5.141, -0.579, 17.257], [-0.163, 3.263, 19.358], [8.514, 5.618, 13.344], [4.876, 3.809, 11.372], [3.345, -0.527, 21.617], [2.04, 1.355, 15.302], [1.447, 4.086, 15.079], [2.94, 10.063, 13.937], [2.058, 6.135, 14.247], [7.085, 8.938, 17.898], [8.684, 6.208, 17.451], [7.253, 9.734, 12.14], [9.456, 0.981, 12.821], [8.796, 7.399, 19.544], [1.868, 5.89, 17.747], [6.938, 1.508, 13.432], [-0.189, 1.915, 21.186], [-0.064, 2.324, 15.225], [10.018, 8.662, 14.914]]}, "run_times": ["melt and quench of 2 cells with the learned potential PET-MAD, 64 runs (177 atoms): 2,506 to 5,642 s each on 4 vCPUs (AMD EPYC, Intel Xeon).", "r²SCAN relaxation in VASP, 128 runs (177 atoms): 2,319 to 20,330 s each on 16 vCPUs (AMD EPYC, Intel Xeon).", "HSE06 single point in VASP, 4 runs (177 atoms): 1,984 to 5,320 s each on 16 vCPUs (AMD EPYC)."]}